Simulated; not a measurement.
{"formula": "Sr2Pt4InGa3", "space_group": "P-4m2", "property": "Bader charges", "method": {"name": "r²SCAN, with Bader's analysis of the density", "program": "our DFT code", "known_error": "In our tests on over 100 crystals, our DFT code's and VASP's mean charges of an element differed by 0.01 e in the median, and by about 0.3 e at most, in perchlorates, where our DFT code's match a calculation with all the electrons."}, "notes": ["Sites are numbered by element in the order of the structure's list, and are given only where an element's atoms differ by 0.05 e or more.", "A Bader charge is not an oxidation state: in a salt it's usually smaller, and in an alloy it also counts how the atoms share the space.", "Our own script averages the atoms' charges, and gives any maximum of the density on a bond between two like atoms of a non-metal or metalloid to those atoms.", "Electrons between the atoms, as in an electride, count as an atom's unless the density has a maximum there.", "The values leave out spin–orbit coupling."], "values": {"mean_charges_e": {"Sr": 1.45, "Pt": -1.22, "In": 0.54, "Ga": 0.48}, "charges_of_unlike_sites_e": {"Pt1": -1.01, "Pt2": -1.01, "Pt3": -1.43, "Ga1": 0.37, "Ga2": 0.53}, "mean_basin_volumes_Å3": {"Sr": 18.1, "Pt": 26.3, "In": 19.1, "Ga": 15.2}}, "structure": {"cell": {"a": 4.459, "c": 10.362}, "sites": [["Sr", "2g", 0, 0.5, 0.2388], ["Pt", "1a", 0, 0, 0], ["Pt", "1b", 0.5, 0.5, 0], ["Pt", "2g", 0, 0.5, 0.6414], ["In", "1c", 0.5, 0.5, 0.5], ["Ga", "1d", 0, 0, 0.5], ["Ga", "2g", 0, 0.5, 0.8828]], "relaxed_in": "r²SCAN", "starting_structure": "a calculated one from the Alexandria database"}, "ground_state": {"method": "r²SCAN", "program": "our DFT code", "energy_above_hull_meV_per_atom": 12, "magnetic_order": "none"}, "run_times": {"this_property": ["Our DFT code, r²SCAN single point with Bader charges (10 atoms, 432 k-points): 45 s on 4 vCPUs (AMD EPYC)."]}}